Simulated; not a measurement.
{"formula": "Fe5Pt", "space_group": "P4/mmm", "property": "orbital make-up of the electronic states", "method": {"name": "r²SCAN, with Löwdin's projections of the states", "program": "our DFT code", "known_error": "In our tests on 61 crystals, our DFT code and VASP agreed within 0.05 eV on a centre and 1 point on a share nine times in ten, but another choice of orbitals often changes a share by 10 to 60% of itself, and typically moves a centre by 0.1 eV, or by 0.3 for an early metal's d and 0.7 for a metal's p."}, "notes": ["Our DFT code projects the states on free atoms' orbitals, made orthogonal by Löwdin's method, and our own script averages over energy, so counts and shares are approximate.", "A shell's centre is the mean energy of the middle 80% of its filled states, over all its element's atoms, and its marks are the means around their 10% and 90% points. Its count includes its share of the bonds, so a formally empty shell has one too.", "Energies are from the Fermi level, and states are counted down to −12 eV. A shell may have gaps between its marks, so its centre is a mean and needn't be a level. Weight in a distant band can pull a mark far out, and the centre too.", "Densities of states are of both spins, and are converged to about 5%, except beside narrow peaks and in dips. Those at the Fermi level are averaged over about 0.1 eV, so beside a steep edge they take in its tail.", "The rest of the states lies in shells that aren't named, such as most elements' outer s, or in no orbital, as between the atoms. Most metals' empty p shells aren't projected on, so their neighbours' counts and shares take in part of that weight.", "These states are calculated without spin–orbit coupling, which would split Pt 5d.", "The remaining notes are on the crystal's structure and ground state.", "r²SCAN puts the magnetic metals Cr, Fe and Co too low in energy beside many of their compounds, so one that has been made can seem unstable, most of all where that element is among its competing phases.", "r²SCAN can give a metal moments that are too large, or that the real one lacks, and can choose the wrong order."], "structure": {"cell": {"a": 2.889, "c": 8.983}, "sites": [["Fe", "1a", 0, 0, 0], ["Fe", "2g", 0, 0, 0.3143], ["Fe", "2h", 0.5, 0.5, 0.1589], ["Pt", "1d", 0.5, 0.5, 0.5]], "relaxed_in": "r²SCAN", "starting_structure": "a calculated one from the Alexandria database"}, "values": {"filled_shells": {"Fe 3d": {"electrons_per_atom": 6.7, "centre_eV": -2.77, "lower_mark_eV": -5.0, "upper_mark_eV": -0.9}, "Pt 5d": {"electrons_per_atom": 9.0, "centre_eV": -4.34, "lower_mark_eV": -6.4, "upper_mark_eV": -2.0}}, "states_at_the_fermi_level_per_eV_per_atom": 0.54, "mean_states_per_eV_per_atom_in_ranges_from_the_fermi_level": {"−1.5 to 0 eV": 0.94, "−0.3 to 0 eV": 0.45, "0 to 0.3 eV": 0.87, "0 to 1.5 eV": 0.73}, "shares_at_the_fermi_level_percent": {"Fe 3d": 78, "Pt 5d": 7, "the rest": 15}, "states_at_the_fermi_level_per_eV_per_atom_of_its_element": {"Fe 3d": 0.5, "Pt 5d": 0.22}}, "ground_state": {"method": "r²SCAN", "program": "our DFT code", "energy_above_hull_meV_per_atom": 33, "magnetic_order": "ferromagnetic"}, "notes_on_the_results": {"notes": ["Within 1.5 eV of the Fermi level the density of states, per eV and atom and averaged over about 0.1 eV, is highest (1.59) at −1.15 eV. Within 1.5 eV of the Fermi level it is lowest (0.45) at −0.15 eV.", "The remaining notes are on the crystal's structure and ground state.", "The crystal lies 33 meV per atom above another structure of this formula, one from Alexandria in space group Cmmm."]}, "run_times": {"this_property": ["Our DFT code, r²SCAN single point with density of states (6 atoms, 576 k-points, 4,232-point k-mesh for the density of states, spin-polarised): 28 s on 16 vCPUs (AMD EPYC)."]}}